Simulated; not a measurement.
{"formula": "Ba2YGaS5", "space_group": "Cmc2_1", "property": "band gap", "method": {"name": "HSE06, without phonons or spin–orbit coupling, but for the values that name the coupling", "program": "dft", "known_error": "In our tests on 150 semiconductors to which it gave 1 to 4 eV, HSE06 missed the measured gap by 0.3 eV on average, and was up to about 1 eV too narrow in ionic ones."}, "caution": "The crystal's structure or ground state is in some doubt; see the notes after the results.", "structure": {"cell": {"a": 4.029, "b": 18.018, "c": 12.892}, "sites": [["Ba", "4a", 0, 0.1187, 0], ["Ba", "4a", 0, 0.1297, 0.3578], ["Y", "4a", 0, 0.2034, 0.6577], ["Ga", "4a", 0, 0.4435, 0.2584], ["S", "4a", 0, 0.0424, 0.6608], ["S", "4a", 0, 0.2967, 0.0191], ["S", "4a", 0, 0.3185, 0.3067], ["S", "4a", 0, 0.3482, 0.6766], ["S", "4a", 0, 0.4978, 0.9095]], "relaxed_in": "r²SCAN+rVV10", "starting_structure": "a calculated one from the Alexandria database"}, "values": {"band_gap_eV": 2.66, "gap_type": "direct", "valence_top_at": "Γ", "conduction_bottom_at": "Γ", "least_direct_gap_eV": 2.66, "band_gap_with_spin_orbit_eV": 2.63}, "ground_state": {"method": "r²SCAN+rVV10", "program": "dft", "energy_above_hull_meV_per_atom": 21, "band_gap_eV": 2.01, "magnetic_order": "none"}, "notes_on_the_results": {"notes": ["The gap with spin–orbit coupling is HSE06's, less the 0.03 eV that the coupling takes from the gap in r²SCAN on this structure.", "The remaining notes are on the crystal's structure and ground state.", "The crystal lies 21 meV per atom above another structure of this formula, one built by analogy with a form of Ba₂YGaSe₅, in space group P-1."]}, "run_times": {"this_property": ["HSE06 single point with band energies (18 atoms, 20 k-points, bands at 3 k-points): 32 s on 16 vCPUs (AMD EPYC).", "r²SCAN single point, 2 runs (18 atoms): 16 s (20 k-points) and 26 s (80 k-points) on 4 vCPUs (AMD EPYC).", "r²SCAN single point with band energies (18 atoms, 20 k-points, bands at 48 k-points): 18 s on 16 vCPUs (AMD EPYC).", "r²SCAN single point with band energies (18 atoms, 20 k-points, bands at 4 k-points): 17 s on 4 vCPUs (AMD EPYC).", "r²SCAN+SOC single point with band energies (18 atoms, 20 k-points, with a search for the band edges over many further k-points): 93 s on 16 vCPUs (AMD EPYC).", "Together these used 42 vCPU-minutes.", "Of these, the runs added for a study of the band edges with spin–orbit coupling (methods run: r²SCAN, r²SCAN+SOC) used 34 vCPU-minutes.", "A calculation may also rest on runs that weren't added for it."]}}